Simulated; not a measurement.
{"formula": "BiGaZrO5", "space_group": "C2/c", "property": "Seebeck coefficient against doping and temperature", "of": {"carriers": "holes"}, "method": {"name": "Boltzmann equation at a constant relaxation time, on HSE06's bands with spin–orbit coupling, as our own script fitted them to its levels and r²SCAN's", "program": "The DFT code and BoltzTraP2 26.3.1", "known_error": "In our only tests with gaps over 1 eV in r²SCAN, on three oxides and TiCoSb, whose gaps reach 2.2 eV, it fell short of all 14 measured coefficients, typically by a third."}, "notes": ["BoltzTraP2 interpolated the bands from 348 k-points that symmetry leaves distinct, and misses further points near the edges by about 1 meV.", "Each mass is that of one parabolic band with as many holes and the same conductivity or Seebeck coefficient.", "The values without an axis are for grains of all orientations side by side. In so low a symmetry the axes are the conductivity's principal ones, which are found anew at each doping and temperature.", "While one sign of carrier conducts, the coefficient depends on how the relaxation time changes with energy, and not on its length. The second set of values has scattering in proportion to the density of states, which in doped crystals missed measurements by more, nearly always falling short, and sometimes had the wrong sign.", "Doping only moves the Fermi level in the static crystal's bands, which is crude at 10²¹ per cm³. Phonon drag and polarons are left out, and whether the crystal can be so doped or so heated isn't calculated.", "The remaining notes are on the crystal's structure and ground state.", "With spin–orbit coupling a gap in r²SCAN is usually too narrow, so it needn't be nearer the real one than the gap without."], "caution": "Some of these results are doubtful; see the notes after them.", "values": {"net_doping_per_cm3": [1e+18, 1e+19, 1e+20, 1e+21], "seebeck_coefficient_microvolt_per_K": {"300 K": [504, 308, 134, 64], "600 K": [612, 415, 229, 110], "900 K": [686, 488, 297, 138]}, "seebeck_coefficient_with_scattering_by_density_of_states_microvolt_per_K": {"300 K": [448, 255, 90, -17], "600 K": [539, 342, 155, 12], "900 K": [597, 399, 206, 45]}, "seebeck_coefficient_by_axis_microvolt_per_K": {"best conducting": {"300 K": [507, 312, 138, 75], "600 K": [624, 427, 242, 126], "900 K": [704, 506, 315, 154]}, "second": {"300 K": [502, 306, 131, 49], "600 K": [600, 403, 215, 86], "900 K": [664, 467, 274, 112]}, "third": {"300 K": [499, 303, 128, 41], "600 K": [594, 397, 208, 80], "900 K": [659, 461, 269, 112]}}, "conductivity_over_relaxation_time_1e18_per_ohm_m_s": {"300 K": [0.03, 0.3, 2.9, 24], "600 K": [0.028, 0.28, 2.7, 22], "900 K": [0.024, 0.24, 2.3, 19]}, "conductivity_over_relaxation_time_by_axis_1e18_per_ohm_m_s": {"best conducting": {"300 K": [0.045, 0.45, 4.4, 42], "600 K": [0.043, 0.43, 4.3, 40], "900 K": [0.04, 0.4, 4.0, 36]}, "second": {"300 K": [0.037, 0.37, 3.5, 24], "600 K": [0.032, 0.32, 3.1, 21], "900 K": [0.026, 0.26, 2.5, 18]}, "third": {"300 K": [0.0092, 0.091, 0.85, 5.1], "600 K": [0.0078, 0.077, 0.73, 4.6], "900 K": [0.006, 0.06, 0.57, 3.9]}}, "fermi_level_below_the_valence_band_top_eV": {"300 K": [-0.09, -0.02, 0.06, 0.26], "600 K": [-0.23, -0.11, 0.02, 0.23], "900 K": [-0.41, -0.23, -0.05, 0.19]}, "conductivity_mass_in_electron_masses": {"300 K": [0.93, 0.93, 0.97, 1.2], "600 K": [1.0, 1.0, 1.1, 1.3], "900 K": [1.2, 1.2, 1.2, 1.5]}, "seebeck_mass_in_electron_masses": {"300 K": [1.1, 1.1, 1.1, 2.2], "600 K": [1.3, 1.3, 1.3, 2.0], "900 K": [1.5, 1.5, 1.5, 1.8]}, "highest_power_factor_over_relaxation_time_1e10_W_per_m_K2_s": {"300 K": 9.6, "600 K": 26, "900 K": 37}, "doping_at_that_power_factor_per_cm3": {"300 K": 1e+21, "600 K": 1e+21, "900 K": 9e+20}, "seebeck_coefficient_at_that_power_factor_microvolt_per_K": {"300 K": 64, "600 K": 110, "900 K": 143}, "with_a_coefficient_of_at_least_100_microvolt_per_K": {"highest_power_factor_over_relaxation_time_1e10_W_per_m_K2_s": {"300 K": 5.2}, "doping_at_that_power_factor_per_cm3": {"300 K": 1e+20}, "seebeck_coefficient_at_that_power_factor_microvolt_per_K": {"300 K": 127}}, "gap_of_these_bands_eV": 2.74}, "structure": {"cell": {"a": 6.82, "b": 9.336, "c": 7.478, "beta": 112.98}, "sites": [["Bi", "4e", 0, 0.3283, 0.25], ["Ga", "4e", 0, 0.6777, 0.25], ["Zr", "4a", 0, 0, 0], ["O", "4e", 0, 0.0904, 0.25], ["O", "8f", 0.1177, 0.2073, 0.6164], ["O", "8f", 0.1832, 0.4445, 0.9289]], "relaxed_in": "r²SCAN", "starting_structure": "a calculated one from the Alexandria database"}, "ground_state": {"method": "r²SCAN", "program": "dft", "energy_above_hull_meV_per_atom": 95, "magnetic_order": "none"}, "notes_on_the_results": {"notes": ["The bands are r²SCAN's, corrected by a fit to HSE06's own levels at 40 k-points. Near the edges the fit misses a point that is left out of it by about 3 meV, on average.", "The bands have a gap of 2.74 eV, against a gap of 2.07 eV in r²SCAN with spin–orbit coupling.", "Within 0.3 eV of their top, the valence bands have maxima at Γ (one valley), at the zone-boundary point k = (0, 1, 0) (one valley, 0.26 eV lower) and at the zone-boundary point k = (0.5, 0.5, 0) (2 valleys, 0.28 eV lower). Here k is in the reciprocal axes of the conventional cell. Valleys with a barrier of under 15 meV between them count as one.", "The highest power factor is sought among the dopings of 10¹⁷ to 10²¹ per cm³ that give the coefficient the carriers' own sign, and leave the Fermi level within 0.5 eV of the gap. At 300 and 600 K it is still rising at one of those limits. At 300 K its coefficient is under 100 μV/K in size, so the carriers' own conduction of heat would leave a poor thermoelectric.", "The remaining notes are on the crystal's structure and ground state.", "Without spin–orbit coupling, a wide gap in r²SCAN of an oxide of Bi is typically within about 10% of the measured edge of absorption."]}, "run_times": {"this_property": ["r²SCAN+SOC single point with band energies, 7 runs (16 atoms, 45 k-points): from 16 s (bands at 12 k-points) to 49 s (bands at 109 k-points) on 16 vCPUs (Intel Xeon), summing to 3.7 min.", "Gaussian-process model of a hybrid's correction to the bands, 3 runs: 2 to 4 s each on 4 vCPUs (Intel Xeon), summing to 8 s.", "HSE06+SOC single point with band energies, 3 runs (16 atoms, 3×3×3 k-mesh, light settings): from 2.2 min (bands at 9 k-points) to 2.7 min (bands at 12 k-points) on 16 vCPUs (Intel Xeon), summing to 7.3 min.", "BoltzTraP2, band interpolation and Boltzmann transport (16 atoms, 8 bands, 348 irreducible k-points): 8 s on 4 vCPUs (Intel Xeon).", "BoltzTraP2, band interpolation and search for valleys (16 atoms, 8 bands, 348 irreducible k-points): 7 s on 4 vCPUs (Intel Xeon).", "Together these used 3.0 vCPU-hours."]}}